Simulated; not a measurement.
{"material": "amorphous Al₅₀Y₃₉Hf₁₁ oxide", "family": "amorphous high-κ oxides", "design": {"base": "Al", "second": "Hf", "second_percent": 11, "third": "Y", "third_percent": 39, "fourth": null, "fourth_percent": 0, "nitrogen": 0}, "nominal_atomic_percent": {"Al": 19.57, "Hf": 4.31, "O": 60.86, "Y": 15.26}, "method": "One cell of this glass, which learned potentials quenched from the melt and DFT then relaxed. One cell's values scatter about the glass's. Springs kept the hot anions from pairing. So fast a quench leaves more disorder than a real glass has, and the composition may really crystallise or unmix. VASP then calculated the cells in r²SCAN+rVV10 at one k-point, without spin. A cell counts as relaxed if no force is over 0.15 eV/Å. A learned potential proposes how the ions follow a strain or a field, and directions in which it slides are pinned. That can leave one cell's modulus a fifth too high. The moduli are Voigt's averages, an upper bound. Neighbours are counted within 1.32 times the cation's usual distance to its three nearest anions, and their means are over the cations. The mean bond length averages each kind of bond's median. The formation energy is from the elements' crystals and molecules, whose runs had their own cutoff and k-meshes, with no correction. The electrons' responses are plain r²SCAN's. The spectrum is of independent electrons on a finer mesh, with the empty bands raised by HSE06's shift. Tauc's line is fitted where α is 30,000 to 200,000 per cm, and no gap is given where it ends well below the cells' lowest transitions. The index is at 633 nm, from ε∞ in a finite field, with that spectrum's dispersion.", "check_against_measurements": {"summary": "Against measurements on dense films and bulk glasses of oxides and oxynitrides, this method's mean error, and its root-mean-square error in a change, were: density 1% low and 5% (45 cases); Young's modulus 18% low and 21% (29 cases); index 1% high and 3% (34 cases); dielectric constant κ 3% low and 37% (76 cases); Tauc gap 13% low and 23% (31 cases, and 1 with no value). Over amorphous materials of all sorts, they were 1% high and 2% for 50 bond lengths, and 1% high and 13% for 53 coordination numbers. No formation energy or thermal conductivity was compared.", "properties": {"density": {"bar": "met", "least_change_taken_as_resolved": "12%"}, "Young's modulus": {"bar": "missed, with an error in a change of 21% (23% among films), against a bar of 11% and 64% for predicting no change", "least_change_taken_as_resolved": "26%"}, "refractive index": {"bar": "missed, with an error in a change of 4.1% among films, against a bar of 3.5% and 19% for predicting no change", "least_change_taken_as_resolved": "7%"}, "dielectric constant κ": {"bar": "missed, with an error in a change of 37% (45% among films), against a bar of 15% and 90% for predicting no change", "least_change_taken_as_resolved": "57%"}, "Tauc gap": {"bar": "missed, with an error in a change of 23%, against a bar of 9% and 39% for predicting no change", "least_change_taken_as_resolved": "26%"}, "mean bond length": {"bar": "missed, with an error in a change of 2.7% among films, against a bar of 2% and 22% for predicting no change", "least_change_taken_as_resolved": "4%"}, "mean coordination number": {"bar": "missed, with an error in a change of 13% (15% among films), against a bar of 10% and 69% for predicting no change", "least_change_taken_as_resolved": "17%"}}}, "atoms_in_the_cell": {"Al": 19, "Hf": 4, "O": 59, "Y": 15}, "density_g_per_cm3": 4.754, "youngs_modulus_gpa": 133.982, "mean_coordination": 5.474, "mean_bond_length_angstrom": 2.081, "formation_energy_ev_per_atom": -3.552, "static_dielectric_constant": 14.301, "refractive_index": 1.844, "tauc_gap_ev": 5.689, "bulk_modulus_gpa": 105.46, "shear_modulus_gpa": 52.001, "electronic_dielectric_constant": 3.327, "hse06_gap_between_levels_at_gamma_ev": 5.369, "failures": [], "structure_from_the_learned_potential": {"cubic_cell_side_angstrom": 10.714, "positions_angstrom": {"Al": [[1.795, 8.587, 8.644], [3.795, 4.992, 2.3], [0.608, 2.911, 8.344], [9.616, 1.918, 0.384], [1.298, 5.751, 7.82], [3.264, 1.819, 6.553], [7.605, 5.941, 3.116], [6.449, 2.8, 2.216], [0.351, 1.158, 3.395], [6.077, 7.811, 1.03], [4.313, 9.753, 9.991], [4.181, 3.283, 9.259], [3.102, 2.606, 3.721], [7.72, 8.199, 5.494], [3.995, 1.627, 0.966], [0.275, 2.633, 5.663], [4.057, 10.266, 2.299], [9.914, 8.113, 7.095], [9.976, 5.782, 1.058]], "Hf": [[4.324, 6.381, 9.79], [5.917, 3.796, 4.955], [9.719, 8.704, 10.653], [9.809, 8.691, 3.578]], "O": [[3.53, 5.37, 0.605], [9.236, 8.876, 8.624], [6.129, 6.751, 2.437], [8.323, 2.072, 9.62], [5.291, 7.446, 8.175], [5.791, 3.222, 9.905], [1.175, 4.419, 8.974], [3.687, 8.105, 5.813], [0.112, 2.021, 1.882], [9.386, 0.014, 0.106], [5.689, 1.492, 1.306], [2.368, 3.947, 2.772], [4.083, 4.847, 8.52], [3.499, 1.238, 2.673], [3.093, 9.104, 3.131], [5.608, 9.403, 2.233], [10.471, 6.418, 7.337], [7.487, 8.671, 0.33], [7.901, 5.145, 8.561], [6.742, 3.295, 6.632], [3.615, 10.651, 0.597], [7.719, 4.789, 4.543], [1.548, 2.002, 4.421], [2.08, 5.386, 6.261], [8.113, 7.156, 6.794], [6.88, 2.237, 3.888], [9.949, 2.838, 7.205], [2.441, 6.921, 8.578], [9.365, 5.729, 2.679], [0.249, 1.957, 9.762], [0.523, 10.196, 3.693], [0.82, 8.991, 7.218], [5.265, 5.725, 5.035], [8.462, 10.189, 3.141], [8.085, 7.502, 3.954], [9.252, 9.149, 5.666], [7.824, 0.537, 7.151], [3.985, 2.863, 5.258], [5.691, 10.42, 9.142], [6.187, 6.326, 10.536], [3.189, 2.699, 10.613], [3.219, 9.554, 8.667], [9.798, 4.024, 0.599], [10.492, 4.185, 4.923], [4.368, 8.179, 0.216], [1.591, 2.265, 6.988], [3.434, 0.155, 6.035], [6.33, 9.232, 5.397], [4.89, 3.679, 2.846], [9.183, 6.708, 10.54], [4.234, 2.078, 7.986], [0.984, 5.864, 1.291], [9.776, 1.693, 4.585], [1.005, 8.62, 10.215], [8.177, 2.07, 1.561], [7.269, 4.392, 2.002], [0.688, 7.642, 4.355], [10.483, 8.276, 1.754], [3.219, 6.455, 3.096]], "Y": [[1.982, 7.777, 1.542], [6.483, 1.793, 8.348], [1.289, 5.598, 4.236], [9.467, 0.542, 8.504], [4.878, 7.803, 3.919], [9.125, 3.495, 3.091], [8.737, 4.831, 6.632], [4.866, 9.53, 7.109], [4.057, 6.149, 6.717], [1.967, 9.38, 5.198], [7.485, 7.216, 8.922], [7.357, 10.684, 1.325], [7.908, 0.545, 4.988], [7.619, 4.216, 10.428], [1.382, 3.793, 0.566]]}}, "structure_relaxed_by_dft": {"cubic_cell_side_angstrom": 10.697, "positions_angstrom": {"Al": [[1.788, 8.585, 8.633], [3.791, 4.984, 2.294], [0.613, 2.889, 8.33], [9.603, 1.91, 0.38], [1.296, 5.739, 7.809], [3.27, 1.818, 6.549], [7.59, 5.93, 3.107], [6.44, 2.796, 2.195], [0.347, 1.148, 3.384], [6.059, 7.801, 1.029], [4.293, 9.743, 9.983], [4.175, 3.285, 9.254], [3.092, 2.602, 3.721], [7.706, 8.195, 5.479], [3.984, 1.625, 0.966], [0.277, 2.617, 5.652], [4.047, 10.253, 2.303], [9.897, 8.101, 7.077], [9.971, 5.782, 1.063]], "Hf": [[4.312, 6.377, 9.766], [5.91, 3.787, 4.934], [9.695, 8.68, 10.639], [9.796, 8.677, 3.572]], "O": [[3.53, 5.354, 0.597], [9.222, 8.857, 8.61], [6.112, 6.73, 2.426], [8.318, 2.072, 9.605], [5.284, 7.439, 8.157], [5.78, 3.23, 9.916], [1.174, 4.403, 8.955], [3.686, 8.102, 5.81], [0.11, 2.018, 1.877], [9.369, 0.009, 0.104], [5.675, 1.48, 1.305], [2.365, 3.936, 2.767], [4.078, 4.839, 8.5], [3.495, 1.238, 2.678], [3.094, 9.089, 3.139], [5.596, 9.38, 2.206], [10.454, 6.411, 7.332], [7.487, 8.646, 0.336], [7.856, 5.135, 8.525], [6.732, 3.267, 6.61], [3.59, 10.632, 0.607], [7.706, 4.785, 4.534], [1.542, 1.99, 4.413], [2.074, 5.373, 6.249], [8.111, 7.151, 6.772], [6.875, 2.238, 3.869], [9.931, 2.817, 7.194], [2.435, 6.916, 8.564], [9.357, 5.725, 2.682], [0.254, 1.939, 9.748], [0.525, 10.17, 3.676], [0.811, 8.995, 7.21], [5.266, 5.721, 5.02], [8.448, 10.177, 3.129], [8.062, 7.494, 3.941], [9.236, 9.148, 5.654], [7.775, 0.508, 7.148], [3.976, 2.87, 5.254], [5.692, 10.405, 9.165], [6.175, 6.328, 10.517], [3.179, 2.693, 10.595], [3.214, 9.547, 8.647], [9.785, 4.019, 0.601], [10.476, 4.171, 4.916], [4.339, 8.164, 0.217], [1.591, 2.247, 6.974], [3.471, 0.166, 6.009], [6.312, 9.22, 5.37], [4.886, 3.673, 2.843], [9.167, 6.68, 10.516], [4.234, 2.076, 7.982], [0.994, 5.853, 1.301], [9.761, 1.676, 4.578], [1.003, 8.606, 10.205], [8.16, 2.071, 1.547], [7.262, 4.389, 1.999], [0.678, 7.636, 4.374], [10.459, 8.232, 1.75], [3.213, 6.444, 3.094]], "Y": [[1.985, 7.773, 1.538], [6.479, 1.804, 8.351], [1.277, 5.593, 4.219], [9.442, 0.527, 8.482], [4.877, 7.795, 3.916], [9.112, 3.484, 3.09], [8.719, 4.822, 6.612], [4.882, 9.528, 7.107], [4.053, 6.142, 6.7], [1.974, 9.378, 5.2], [7.467, 7.21, 8.9], [7.345, 10.668, 1.307], [7.873, 0.542, 4.979], [7.619, 4.232, 10.413], [1.374, 3.781, 0.57]]}}, "run_times": ["melt and quench on the learned potential PET-MAD-S 1.6 (with VASP's single points, to correct its pressure), 6 runs (97 to 100 atoms): 6,516 to 7,230 s each on 4 vCPUs (AMD EPYC).", "r²SCAN+rVV10 relaxation in VASP, 6 runs (97 to 100 atoms): 260 to 553 s each on 16 vCPUs (AMD EPYC, Intel Xeon).", "r²SCAN response to a field in VASP, 4 runs (97 to 100 atoms): 1,407 to 1,651 s each on 16 vCPUs (AMD EPYC).", "r²SCAN+rVV10 force constants in VASP, 4 runs (97 to 100 atoms): 539 to 787 s each on 16 vCPUs (AMD EPYC, Intel Xeon).", "r²SCAN+rVV10 elastic constants in VASP, 6 runs (97 to 100 atoms): 714 to 1,302 s each on 16 vCPUs (AMD EPYC, Intel Xeon).", "HSE06 levels in VASP, 4 runs (97 to 100 atoms): 163 to 250 s each on 16 vCPUs (AMD EPYC, Intel Xeon).", "r²SCAN optical spectrum in VASP, 4 runs (97 to 100 atoms): 579 to 1,053 s each on 16 vCPUs (AMD EPYC, Intel Xeon)."]}